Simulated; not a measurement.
{"formula": "KYbSiS4", "space_group": "P2_1", "property": "magnetic ground state among collinear orders", "method": {"name": "r²SCAN", "program": "dft", "known_error": "On compounds of Ce, Yb and the actinides in our tests, it told rightly whether a magnet has a net moment or is an antiferromagnet in 29 of 41, and gave moments to 30 of 43 that have no magnetic order."}, "notes": ["The moments are spins alone, and a site's is that within a sphere whose radius is about 0.4 of its atom's shortest bond.", "A label such as S1 counts that element's sites, in the structure's order.", "The values with spin–orbit coupling rest on a further run, with no atom moved and the spins started along c. All the others leave it out.", "r²SCAN binds trivalent Yb too weakly, by about 0.6 eV for each Yb atom beyond its usual error, and divalent YbCl₂ by 0.4, in our tests against measurement. It also puts Yb's filled 4f levels too high, which narrows the gap of a compound of divalent Yb or closes it.", "Beside the open 4f shell of trivalent Ce, Eu or Yb, the gap in r²SCAN usually opens at the 4f levels, and was 4 to 8 times too narrow in our tests on five oxides."], "caution": "Some of these results are doubtful; see the notes after them.", "values": {"magnetic_order": "antiferromagnetic", "kind_of_order_is_decided_in_this_method": true, "net_moment_μB_per_formula_unit": 0.0, "site_moments_μB": {"Yb": [0.71, -0.71], "S1": [0.03, -0.03], "S4": [0.03, -0.03]}, "with_spin_orbit": {"sizes_of_spin_moments_μB": {"Yb": 0.65}}, "without_it_on_the_same_k_points": {"sizes_of_spin_moments_μB": {"Yb": 0.71}}, "list_of_orders": [{"order": "the ground state's order (spins opposed in half of the Yb–Yb pairs at 4.37 Å, half at 5.02 Å, none at 6.40 Å and half at 8.08 Å)", "energy_meV_per_magnetic_atom": -3.4}, {"order": "spins opposed in half of the Yb–Yb pairs at 4.37 Å, half at 5.02 Å, all at 6.40 Å and half at 8.08 Å", "energy_meV_per_magnetic_atom": -2.9}, {"order": "spins opposed in none of the Yb–Yb pairs at 4.37 Å, all at 5.02 Å, all at 6.40 Å and all at 8.08 Å", "energy_meV_per_magnetic_atom": -2.8}, {"order": "spins opposed in all of the Yb–Yb pairs at 4.37 Å, all at 5.02 Å, none at 6.40 Å and all at 8.08 Å", "energy_meV_per_magnetic_atom": -2.8}, {"order": "parallel spins", "energy_meV_per_magnetic_atom": 0}]}, "structure": {"cell": {"a": 6.398, "b": 6.619, "c": 8.54, "beta": 107.35}, "sites": [["K", "2a", 0.2347, 0, 0.4359], ["Yb", "2a", 0.2658, 0.97, 0.947], ["Si", "2a", 0.2797, 0.5182, 0.1737], ["S", "2a", 0.0735, 0.5758, 0.9329], ["S", "2a", 0.0827, 0.5195, 0.3313], ["S", "2a", 0.4779, 0.2479, 0.7804], ["S", "2a", 0.4717, 0.2515, 0.1973]], "relaxed_in": "r²SCAN", "starting_structure": "a measured one from the Crystallography Open Database"}, "ground_state": {"method": "r²SCAN", "program": "dft", "energy_above_hull_meV_per_atom": 0}, "notes_on_the_results": {"notes": ["By their coarse meshes of k-points, the list's energies can be several meV off.", "Learned potentials relaxed some other structures of this formula and put them higher, and DFT didn't calculate them, so one may still be lower.", "Spins are opposed in half of the Yb–Yb pairs at 4.37 Å and in half at 5.02 Å. The spins form (011) layers 2.0 to 3.1 Å apart, two up and two down.", "This is the lowest state found from 11 collinear starts. The list's distances and energies, per Yb, are from rougher runs with fewer k-points, on the structure relaxed from parallel spins. With the full k-points, and relaxed only where that promised a gain, this state lies 3.2 meV per Yb below parallel spins. Relaxing this order promised next to no gain, so its structure is the one to which the parallel start relaxed. The list leaves out further states, from −2.8 up."]}}